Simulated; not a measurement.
{"formula": "Li3Mn3RhS8", "space_group": "R-3m", "property": "electric field gradients and quadrupole couplings", "method": {"name": "r²SCAN", "program": "dft", "known_error": "In our tests on 74 crystals, none a known magnet or with a U, 83 quadrupole couplings lay typically 10% from the measured ones, but small ones can be far off, and in four salts with nearly degenerate d orbitals Fe's Mössbauer splittings were mostly 1.6 to 3 times too large."}, "notes": ["The gradients are for atoms at rest. Vzz is the tensor's principal value of largest size. A coupling is the size of eQVzz/h, for the isotope's tabulated quadrupole moment Q (Stone, IAEA, INDC(NDS)-0833, 2021). A site's number counts its element's sites in the structure's order.", "The remaining notes are on the crystal's structure and ground state.", "Without a U, r²SCAN can turn an insulating sulfide or selenide with moments into a metal, as r²SCAN did GaV₄S₈ in our tests, though most such metals had no gap in HSE06 either.", "r²SCAN can give a metal moments that are too large, or that the real one lacks, and can choose the wrong order."], "caution": "Some of these results are doubtful; see the notes after them.", "structure": {"cell": {"a": 6.965, "c": 18.071}, "sites": [["Li", "9d", 0.5, 0, 0.5], ["Mn", "9e", 0.5, 0, 0], ["Rh", "3a", 0, 0, 0], ["S", "6c", 0, 0, 0.2585], ["S", "18h", 0.1643, 0.8357, 0.0732]], "relaxed_in": "r²SCAN", "starting_structure": "a calculated one, made by putting other elements into a structure from the Materials Project or the Crystallography Open Database and relaxing it with the learned potential PET-OMat"}, "values": {"sites": {"Li": {"Vzz_1e21_V_per_m2": 0.06, "asymmetry": 0.15, "isotope": "7Li", "quadrupole_coupling_size_MHz": 0.057, "highest_NQR_line_MHz": 0.029}, "Mn": {"Vzz_1e21_V_per_m2": 1.57, "asymmetry": 0.67, "isotope": "55Mn", "quadrupole_coupling_size_MHz": 12.5, "highest_NQR_line_MHz": 3.5}, "Rh": {"Vzz_1e21_V_per_m2": -0.47, "asymmetry": 0.31}, "S1": {"Vzz_1e21_V_per_m2": -1.61, "asymmetry": 0.37, "isotope": "33S", "quadrupole_coupling_size_MHz": 2.7, "highest_NQR_line_MHz": 1.38}, "S2": {"Vzz_1e21_V_per_m2": -3.07, "asymmetry": 0.9, "isotope": "33S", "quadrupole_coupling_size_MHz": 5.15, "highest_NQR_line_MHz": 2.9}}}, "ground_state": {"method": "r²SCAN", "program": "dft", "energy_above_hull_meV_per_atom": 33, "magnetic_order": "ferrimagnetic", "kind_of_order_is_decided_in_this_method": false}, "notes_on_the_results": {"notes": ["At Mn, a coarser mesh of k-points changes the gradient by 7%.", "By Löwdin's projections, Mn's d orbitals hold 5.35 electrons, and dxy + dx²−y² − (dxz + dyz)/2 − dz² is +0.10, with z along the axis of Vzz. These counts move charge from anions to cations, so they compare only between sites with like neighbours, and to about 0.03 electron. A positive imbalance makes Vzz more positive, but uneven p orbitals, which aren't counted, often outweigh it.", "At Li, Rh, S1 and S2, a coarser mesh of k-points may change the gradient by up to a quarter, or by 0.04 × 10²¹ V/m² where it is small.", "The gradients are those of the magnetic state, whose order, uneven filling of the orbitals or slight distortion can give a site a gradient or an asymmetry that the structure's symmetry forbids. Where it makes a site's atoms differ, the largest is given. Vzz runs from −0.60 to +1.57 at Mn, from +0.01 to +0.06 at Li and from −3.07 to −2.70 at S2. An NQR line leaves out the hyperfine field of that order, which would split it.", "Where the asymmetry is near 1, Vzz's sign and axis say little.", "The remaining notes are on the crystal's structure and ground state.", "The magnetic order is undecided, since most of the net moment is that of Mn spins, alone or in chains or layers, on which the other spins' couplings largely cancel, and no order was obtained that differs only in that these alternate.", "In its magnetic order, a distortion strains the crystal by up to 0.8% and shifts atoms by up to 0.05 Å, which is averaged out in the structure that is given."]}, "run_times": {"this_property": ["r²SCAN single point with electric field gradients, 2 runs (15 atoms, spin-polarised): 77 s (7×7×7 k-mesh) and 1.9 min (9×9×9 k-mesh) on 16 vCPUs (Intel Xeon).", "r²SCAN single point (15 atoms, 7×7×7 k-mesh, spin-polarised): 75 s on 16 vCPUs (Intel Xeon).", "Together these used 70 vCPU-minutes."]}}